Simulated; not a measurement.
{"formula": "AgBi2GeTe4", "space_group": "P2/m", "property": "plasma frequency and Fermi velocity", "method": {"name": "r²SCAN+rVV10", "program": "The DFT code and BoltzTraP2 26.3.1", "known_error": "In our tests on 28 metals, its plasma frequencies missed the measured ones by 13% in the median and were mostly too high, most of all in the magnets Fe and FeSn, at 1.7 and 2.6 times the measured."}, "notes": ["BoltzTraP2 interpolated the bands from 4862 irreducible k-points. The sums over the Fermi surface are at 300 K, without spin–orbit coupling. The plasma frequency is Drude's, unscreened. All electrons are taken to have one mean free path λ, which isn't calculated. Correlations that make electrons heavier are left out."], "structure": {"cell": {"a": 7.527, "b": 4.345, "c": 7.548, "beta": 109.01}, "sites": [["Ag", "1a", 0, 0, 0], ["Bi", "1f", 0, 0.5, 0.5], ["Bi", "1g", 0.5, 0, 0.5], ["Ge", "1e", 0.5, 0.5, 0], ["Te", "2m", 0.2578, 0, 0.772], ["Te", "2n", 0.2455, 0.5, 0.2308]], "relaxed_in": "r²SCAN+rVV10", "starting_structure": "a calculated one from the Alexandria database"}, "values": {"plasma_frequency_eV": 5.46, "rms_fermi_velocity_1e5_m_per_s": 8.21, "resistivity_times_mean_free_path_1e-16_ohm_m2": 14.6, "lowest_plasma_frequency_eV": 5.22, "highest_plasma_frequency_eV": 5.77, "resistivity_times_mean_free_path_along_best_axis_1e-16_ohm_m2": 13.6, "resistivity_times_mean_free_path_along_worst_axis_1e-16_ohm_m2": 15.3}, "ground_state": {"method": "r²SCAN+rVV10", "program": "dft", "energy_above_hull_meV_per_atom": 98, "magnetic_order": "none"}, "notes_on_the_results": {"notes": ["The plasma frequency is 5.77 eV at 15° from [101], 5.37 along b and 5.22 at 15° from [10−1], with a root mean square of 5.46. On their own k-mesh, these sums have 0.49 states per eV and atom at the Fermi level.", "The resistivity times λ is 13.6 × 10⁻¹⁶ Ω m² at 7° from the normal to the ab plane, 15.1 along b and 15.3 at 7° from a, with a harmonic mean of 14.6."]}, "run_times": {"this_property": ["r²SCAN+rVV10 single point with band energies, 10 runs (8 atoms, 210 k-points): from 11 s (bands at 100 k-points) to 51 s (bands at 2,431 k-points) on 16 vCPUs, summing to 3.8 min.", "BoltzTraP2, band interpolation and Boltzmann transport, 4 runs (8 atoms, 3 bands): from 3 s (100 irreducible k-points) to 16 s (1,744 irreducible k-points) on 4 vCPUs (AMD EPYC), summing to 30 s.", "BoltzTraP2, band interpolation and Boltzmann transport (8 atoms, 3 bands, 4,862 irreducible k-points): 54 s on 32 vCPUs (AMD EPYC).", "Together these used 92 vCPU-minutes."]}}